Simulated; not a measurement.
{"formula": "Ba4Bi2O", "space_group": "I4/mmm", "property": "orbital make-up of the electronic states", "method": {"name": "r²SCAN+rVV10, with Löwdin's projections of the states", "program": "our DFT code", "known_error": "In our tests on 61 crystals, our DFT code and VASP agreed within 0.05 eV on a centre and 1 point on a share nine times in ten, but another choice of orbitals often changes a share by 10 to 60% of itself, and typically moves a centre by 0.1 eV, or by 0.3 for an early metal's d and 0.7 for a metal's p."}, "notes": ["Our DFT code projects the states on free atoms' orbitals, made orthogonal by Löwdin's method, and our own script averages over energy, so counts and shares are approximate.", "A shell's centre is the mean energy of the middle 80% of its filled states, over all its element's atoms, and its marks are the means around their 10% and 90% points. Its count includes its share of the bonds, so a formally empty shell has one too.", "What a shell has below the lowest energy that is counted, as in the 2s bands of N, O and F, is left out, so its count can be short.", "Energies are from the valence-band top, and states are counted down to −12 eV, or −17 for Ba 5p and Bi 6s. A shell may have gaps between its marks, so its centre is a mean and needn't be a level. Weight in a distant band can pull a mark far out, and the centre too.", "The shares of the highest filled and the lowest empty state are means over any states that are degenerate with them. Those within 0.3 eV can differ, since a flatter band nearby can outweigh that state.", "The rest of the states lies in shells that aren't named, such as most elements' outer s, or in no orbital, as between the atoms. Most metals' empty p shells aren't projected on, so their neighbours' counts and shares take in part of that weight.", "The empty d shell of Ba is projected on for the shares, and not for the counts.", "The d shell of Ba is wide enough to take in part of the neighbours' states, so its weight in the filled states can be too high.", "These states are calculated without spin–orbit coupling, which would split Ba 5p and Bi 6p, and could mix or swap the make-up of the band edges.", "The remaining notes are on the crystal's structure and ground state.", "The ground state's two gaps alone don't show whether spin–orbit coupling has inverted the bands.", "Without spin–orbit coupling, the gap in r²SCAN+rVV10 of a compound of Pb, Bi or Po can be far wider than the real one, as it is in PbTe and Bi₂Te₃.", "With spin–orbit coupling a gap in r²SCAN+rVV10 is usually too narrow, unless the bands are inverted, so it needn't be nearer the real one than the gap without."], "structure": {"cell": {"a": 5.285, "c": 18.475}, "sites": [["Ba", "4c", 0, 0.5, 0], ["Ba", "4e", 0, 0, 0.1693], ["Bi", "4e", 0, 0, 0.3615], ["O", "2a", 0, 0, 0]], "relaxed_in": "r²SCAN+rVV10", "starting_structure": "a calculated one from the Open Quantum Materials Database"}, "values": {"filled_shells": {"Ba 5p": {"electrons_per_atom": 5.9, "centre_eV": -13.52, "lower_mark_eV": -13.9, "upper_mark_eV": -12.8}, "Bi 6s": {"electrons_per_atom": 1.8, "centre_eV": -9.49, "lower_mark_eV": -9.8, "upper_mark_eV": -9.4}, "Bi 6p": {"electrons_per_atom": 4.8, "centre_eV": -1.01, "lower_mark_eV": -1.7, "upper_mark_eV": -0.5}, "O 2p": {"electrons_per_atom": 5.3, "centre_eV": -2.83, "lower_mark_eV": -3.4, "upper_mark_eV": -2.0}}, "shares_within_0.3_eV_of_the_valence_band_top_percent": {"Bi 6p": 81, "Ba 5d": 13, "O 2p": 1, "the rest": 5}, "shares_within_0.3_eV_of_the_conduction_band_bottom_percent": {"Ba 5d": 89, "Bi 6p": 6, "the rest": 5}, "shares_of_the_highest_filled_state_percent": {"Bi 6p": 95, "the rest": 5}, "shares_of_the_lowest_empty_state_percent": {"Ba 5d": 96, "the rest": 4}}, "ground_state": {"method": "r²SCAN+rVV10", "program": "our DFT code", "energy_above_hull_meV_per_atom": 0, "magnetic_order": "none"}, "notes_on_the_results": {"notes": ["The highest energy at which Ba 5p holds most of the states is −12.55 eV, and the next band begins 2.70 eV above that."]}, "run_times": {"this_property": ["Our DFT code, r²SCAN+rVV10 single point with density of states, 2 runs (7 atoms, 6×6×6 k-mesh, 11×11×11 k-mesh for the density of states): 18 to 19 s each on 16 vCPUs (AMD EPYC).", "Of these, the runs added for the analysis of the shells (methods run: r²SCAN+rVV10) used 4.8 vCPU-minutes.", "Of these, the runs added for the analysis of the band edges (methods run: r²SCAN+rVV10) used 5.1 vCPU-minutes.", "A calculation may also rest on runs that weren't added for it."]}}